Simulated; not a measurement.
{"formula": "Tl3USb2Se6", "space_group": "C2/m", "property": "altermagnetism and spin splitting", "method": {"name": "r²SCAN+rVV10", "program": "dft", "known_error": "Its classing of a given order agreed with a second analysis for all 137 antiferromagnets in our tests, so it is as sure as the calculated order and structure."}, "notes": ["These values belong to the calculated collinear order, which may well not be the real one, and another order would have others.", "The values leave out spin–orbit coupling.", "The remaining notes are on the crystal's structure and ground state.", "A partly filled 5f shell has several states in r²SCAN, and a calculation can end in one that is up to 0.1 eV per atom above the lowest, with another gap and another ranking of the magnetic orders.", "The moments on uranium are the spins alone, without the orbital moment, which opposes the spin and is usually as large or larger. The real moments on uranium, and their order, may be quite different, or they may vanish.", "r²SCAN puts the filled 5f levels of uranium too high and the empty ones too low, which can close a gap.", "r²SCAN+rVV10 can give a metal moments that are too large, or that the real one lacks, and can choose the wrong order."], "caution": "The crystal's structure or ground state is in some doubt; see the notes after the results.", "values": {"is_altermagnet": false, "largest_spin_moment_within_a_sphere_μB": 2.6}, "structure": {"cell": {"a": 7.282, "b": 12.615, "c": 7.968, "beta": 107.83}, "sites": [["Tl", "2a", 0, 0, 0], ["Tl", "4g", 0, 0.3352, 0], ["U", "2d", 0, 0.5, 0.5], ["Sb", "4h", 0, 0.1665, 0.5], ["Se", "4i", 0.2318, 0, 0.7086], ["Se", "8j", 0.2394, 0.3315, 0.7117]], "relaxed_in": "r²SCAN+rVV10", "starting_structure": "a calculated one from the Alexandria database"}, "ground_state": {"method": "r²SCAN+rVV10", "program": "dft", "energy_above_hull_meV_per_atom": 33, "magnetic_order": "antiferromagnetic", "kind_of_order_is_decided_in_this_method": false}, "notes_on_the_results": {"notes": ["In the calculated order, spins are opposed in 2/3 of the U–U pairs at 7.28 Å and in all at 7.97 Å. The real crystal's pattern can be another.", "It isn't an altermagnet, since a translation takes one spin's atoms to the other's, which makes the two spins' bands the same at every k-point. None of the orders that were searched is one.", "The remaining notes are on the crystal's structure and ground state.", "The magnetic order is undecided, since the lowest states are too close to rank with confidence.", "In its magnetic order, a distortion shifts atoms by up to 0.03 Å, which is averaged out in the structure that is given."]}}